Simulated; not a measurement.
{"step": "HCHO* → CH2* + O*", "face": "TaSi₂(10-12)", "about": "Part of a network of reactions for the thermal atomic layer deposition of TaSi2 on itself. The slab was cut from the crystal at rev-vdW-DF2's lattice (a = 4.800, c = 6.586 Å), and is 7.6 Å thick, with its lowest 52% of atoms held and Si outermost. In rev-vdW-DF2 it had the lowest surface energy of 24 endings of 6 low-index faces that aren't polar, each in its smallest cell, at chemical potentials midway between those of the film's equilibria with its two neighbouring solids. In rev-vdW-DF2's tests of this slab with Cl, CO and an adatom, a finer k-mesh than the energies' moved an energy of adsorption by up to 0.009 eV (0.6%), a wider cell (where the site was the same) by 0.01 eV (0.7%), and more held layers by 0.06 eV (3.8%), where the percentages are of those energies' mean size.", "method": "Plane-wave PAW DFT in our DFT code. rev-vdW-DF2 made the structures and vibrations, from starts that learned potentials proposed, and r²SCAN+rVV10, optB88-vdW and RPBE are single points on those structures. optB88-vdW is close kin to rev-vdW-DF2, so their agreement shows little, and RPBE has no dispersion, so it binds large fragments too weakly. A star marks what is adsorbed. Each fragment is alone in its cell on a clean face, where a film that grows is crowded and rough. Energies are electronic, with no zero-point energy unless they say so. The slab is Ta27Si60, with its lowest 45 atoms held, in a cell of 1.53 nm² by 22.5 Å, with a dipole correction. Its k-mesh is 2×2 shifted for structures and 3×3 shifted for energies, which are extrapolated from a Gaussian smearing of 0.2 eV. Each energy had a search for lower electronic states. rev-vdW-DF2's also tested for a magnet, and the other methods have spin only where it found one. Wavenumbers are with the slab held still, so by the reduced mass the stretch of a bond to one of its atoms is too low, by up to about half where that atom is much the lighter. Reactants and products are each at their lowest found, and apart, from runs that aren't among those timed here. Free molecules and solids were relaxed in rev-vdW-DF2 too, in cells and meshes of their own, and each method has one cutoff for them and the slab. Atoms count as bonded within 1.22 times the sum of their covalent radii plus 0.1 Å, and hollows of different stacking aren't told apart.", "search": "The learned potential PET-MAD began 18 scans and 40 guesses with the bonds half made, and refined the lowest, which it also tried at 24 other places. Another learned potential climbed from 32 copies of the lowest tops. DFT tried 3 of the lowest paths, and a lower one may exist. Moves between sites and conformers are taken to be faster than the step. One calculator jumped between all these structures, which is the likely cause of any warning on its trajectory's energy.", "known_errors": ["Against 15 barriers of small molecules on Ru, Rh, Ir and NiAl, derived from measurements (three are those of functionals that match molecular beams, one of them RPBE), the mean absolute error was 0.41 eV (46% of the mean size) in rev-vdW-DF2, 0.50 (55%) in r²SCAN+rVV10, 0.35 (39%) in optB88-vdW and 0.16 (18%) in RPBE. On average rev-vdW-DF2 put the 7 from the gas 0.56 eV (77%) too low, the 5 splittings on the surface 0.29 eV (31%) too low and the 3 recombinations 0.28 eV (22%) too high. In rev-vdW-DF2, 29 differences between them of over 0.2 eV (0.87 on average) were 58% off, and 86% had the right sign. So rev-vdW-DF2 missed our pass mark (0.2 eV and 25%, with differences under 50% off and 85% right in sign). RPBE met it. Trends between faces are barely tested. No measured case had a halogen, a precursor or a large ligand, or was on Mo or a silicide.", "A random 162 steps were searched again on PET-MAD alone, about three times as hard and from another seed. In rev-vdW-DF2 its top was over 0.1 eV lower (about 14% of a typical barrier) in 24, and that much higher in 11. Only 10 of the lower ones were converged saddles that lead to the products, and those were at most 0.5 eV lower.", "As a test of the program alone, VASP made r²SCAN+rVV10 single points on the same structures for 1099 steps of smaller fragments without spin. Its barriers differed from our DFT code's by a mean 0.004 eV (0.6% of their mean size), and by at most 0.03."], "outcome": "The top is a saddle that was converged on DFT's forces, with a negative curvature along its mode. DFT relaxations from its two sides gave the structures before and after it. Those could stop at 0.05 eV/Å, so either may be a shelf and no true minimum.", "top_above_the_reactants_eV": {"rev-vdW-DF2": 0.78, "r²SCAN+rVV10": 0.89, "optB88-vdW": 0.79, "RPBE": 0.8, "range": "0.11 eV, 13% of their mean size (0.11 eV without RPBE)"}, "top_above_the_free_molecule_eV": {"rev-vdW-DF2": -1.19, "r²SCAN+rVV10": -1.3, "optB88-vdW": -1.25, "RPBE": -0.33, "range": "0.97 eV, 95% of their mean size (0.11 eV without RPBE)", "signs": "agree"}, "reaction_energy_eV": {"rev-vdW-DF2": -1.33, "r²SCAN+rVV10": -1.36, "optB88-vdW": -1.37, "RPBE": -1.21, "range": "0.16 eV, 12% of their mean size (0.04 eV without RPBE)", "signs": "agree"}, "rates": {"about": "By transition-state theory, at kT/h over the highest in free energy of the top and the two sides, with no tunnelling, diffusion or count of equivalent paths. Where two fragments meet, a constant is per site, and is to be multiplied by both coverages. The adsorbate's atoms vibrate harmonically on a rigid slab, with imaginary modes and those under 50 cm⁻¹ raised to that, which understates the entropy of what is loosely bound.", "°C": [200, 300, 400], "forward": {"rev-vdW-DF2_zero_point_change_to_the_top_eV": -0.08, "rev-vdW-DF2_prefactor_over_the_top_at_300_°C_per_s": "9.6e+12", "log10_rate_constant_per_s": {"rev-vdW-DF2": [5.4, 6.8, 7.8], "r²SCAN+rVV10": [4.3, 5.9, 7.0], "optB88-vdW": [5.4, 6.8, 7.8], "RPBE": [5.2, 6.6, 7.6], "range": [1.1, 0.9, 0.8], "range_without_RPBE": [1.1, 0.9, 0.8]}}, "backward": {"rev-vdW-DF2_zero_point_change_to_the_top_eV": 0.02, "rev-vdW-DF2_prefactor_over_the_top_at_300_°C_per_s": "9.0e+12", "log10_rate_constant_per_s": {"rev-vdW-DF2": [-9.7, -5.7, -2.9], "r²SCAN+rVV10": [-11.2, -7.0, -4.0], "optB88-vdW": [-10.2, -6.1, -3.3], "RPBE": [-8.7, -4.9, -2.2], "range": [2.5, 2.1, 1.8], "range_without_RPBE": [1.5, 1.3, 1.1]}}, "from_the_gas": {"about": "Of an ideal gas that is trapped at every collision, and then either leaves or takes this step, on 15 sites a nm².", "collisions_per_site_and_s_at_10_Pa": [15000.0, 13000.0, 12000.0], "log10_chance_per_collision": {"rev-vdW-DF2": [0.0, 0.0, 0.0], "r²SCAN+rVV10": [0.0, 0.0, 0.0], "optB88-vdW": [0.0, 0.0, 0.0], "RPBE": [-1.3, -1.8, -2.1], "range": [1.3, 1.8, 2.1], "range_without_RPBE": [0.0, 0.0, 0.0]}}}, "in_rev-vdW-DF2": {"apart": {"HCHO*": "C to 1 Si; O to 2 Ta", "CH2*": "C to 1 Si and 2 Ta; H to 1 Ta", "O*": "O to 1 Si and 2 Ta"}, "along_the_path": {"before": {"eV_against_the_top_on_the_structures_mesh": -0.3, "parting_C1–O4_Å": 1.45, "bonded": "C to 1 Si and 1 Ta; O to 2 Ta"}, "top": {"eV_against_the_top_on_the_structures_mesh": 0.0, "parting_C1–O4_Å": 1.83, "bonded": "C to 1 Si and 1 Ta; O to 2 Ta"}, "after": {"eV_against_the_top_on_the_structures_mesh": -1.99, "parting_C1–O4_Å": 2.81, "bonded": "C to 1 Si and 1 Ta; O to 1 Si and 2 Ta"}}, "at_the_top": {"bonds_to_the_slab_Å": {"C1–Si(s)": [1.93], "C1–Ta(s)": [2.48], "O4–Ta(s)": [1.99, 2.23]}, "own_bonds_Å": {"C1–H2": 1.09, "C1–H3": 1.1}, "bader_charge_e": -1.45, "bader_charges_e": {"C1": -0.63, "H2": 0.08, "H3": 0.09, "O4": -0.99}, "work_function_eV": {"clean": 4.94, "with_it": 4.7}, "d_band_centre_of_the_bonded_atoms_when_clean_eV": 0.59, "largest_move_of_a_slab_atom_Å": 1.3, "wavenumbers_cm-1": "524i 224 250 313 479 515 612 908 1001 1293 2956 3071", "structure_Å": "C1 0.00 0.00 0.79; H2 0.40 -0.64 1.58; H3 -0.78 0.68 1.16; O4 -1.27 -1.08 0.04; Ta(s) 0.25 -1.46 -1.19; Si(s) 1.10 1.07 -0.38; Ta(s) -2.68 -0.34 -1.51"}}, "notes": ["No barrier was sought between the gas and its adsorbed state."], "doubts": ["Some of these results are doubtful; see the notes after them."], "notes_on_the_results": {"doubts": ["HCHO* moves an atom of the slab by 1.34 Å, so it doesn't simply lie on the face as that was cut.", "CH2* moves an atom of the slab by 0.92 Å, so it doesn't simply lie on the face as that was cut.", "O* moves an atom of the slab by 0.77 Å, so it doesn't simply lie on the face as that was cut.", "The top moves an atom of the slab by 1.3 Å, so it doesn't simply lie on the face as that was cut."]}, "run_times": ["a search for a fragment's poses with the learned potential PET-MAD (91 atoms): 185 s on 16 vCPUs (Intel Xeon).", "a search for a step's saddles with the learned potential PET-MAD (91 atoms): 711 s on 16 vCPUs (AMD EPYC).", "rev-vdW-DF2 search for a saddle and its ends in our DFT code, with the learned potential PET-MAD choosing the steps (91 atoms): 926 s on 16 vCPUs (AMD EPYC).", "rev-vdW-DF2 relaxation of a slab in our DFT code (87 atoms): 36 s on 16 vCPUs (AMD EPYC).", "rev-vdW-DF2 single point on a slab in our DFT code, with a search for lower electronic states, 3 runs (87 to 91 atoms): 24 to 440 s each on 16 vCPUs (AMD EPYC, Intel Xeon).", "r²SCAN+rVV10 single point on a slab in our DFT code, with a search for lower electronic states, 2 runs (87 to 91 atoms): 109 to 305 s each on 16 vCPUs (AMD EPYC, Intel Xeon).", "optB88-vdW single point on a slab in our DFT code, with a search for lower electronic states, 2 runs (87 to 91 atoms): 45 to 75 s each on 16 vCPUs (AMD EPYC).", "RPBE single point on a slab in our DFT code, with a search for lower electronic states, 2 runs (87 to 91 atoms): 39 to 57 s each on 16 vCPUs (AMD EPYC).", "searches for saddles and their ends with a learned potential, and not DFT (91 atoms): 8 s on one shared H100.", "rev-vdW-DF2 force constants of an adsorbate by finite differences in our DFT code (91 atoms): 436 s on 16 vCPUs (AMD EPYC)."]}